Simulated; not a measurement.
{"formula": "SrLaAgSeS2", "space_group": "Cmcm", "property": "effective masses", "method": {"name": "r²SCAN+rVV10 without spin–orbit coupling or phonons, as the bare bands' conductivity masses, averaged over each edge's carriers at 300 K", "program": "The DFT code and BoltzTraP2 26.3.1", "known_error": "In our tests against HSE06 with spin–orbit coupling, r²SCAN's mean masses were 8% off for the electrons of 12 semiconductors and 13% off for the holes of nine, which were mostly too light."}, "notes": ["A carrier's mass is the harmonic mean over directions.", "The distance to the next band is the least at one k-point, among the states within 0.1 eV of the edge.", "Coordinates of k are in the reciprocal axes of the conventional cell.", "The remaining notes are on the crystal's structure and ground state.", "r²SCAN+rVV10 puts Cu's and Ag's filled d levels too high, so such a compound's gap is typically 0.6 to 1.1 eV too narrow, and can close."], "values": {"electron_mass_mₑ": 1.1, "electron_masses_by_direction_mₑ": {"along a": 0.59, "along c": 1.5, "along b": 2.1}, "electron_density_of_states_mass_mₑ": 1.3, "effective_density_of_conduction_states_at_300_K_per_cm3": 3.8e+19, "conduction_bottom_at": "zone-boundary point k = (0, 1, 0)", "distance_to_the_next_conduction_band_eV": 0.11, "hole_mass_mₑ": 1.3, "hole_masses_by_direction_mₑ": {"along a": 0.92, "along c": 1.1, "along b": 3.9}, "hole_density_of_states_mass_mₑ": 2.2, "effective_density_of_valence_states_at_300_K_per_cm3": 8.4e+19, "valence_top_at": "Γ", "distance_to_the_next_valence_band_eV": 0.0}, "structure": {"cell": {"a": 4.162, "b": 13.539, "c": 11.029}, "sites": [["Ag", "4c", 0, 0.4778, 0.25], ["Sr", "4c", 0, 0.7649, 0.25], ["La", "4a", 0, 0, 0], ["Se", "4c", 0, 0.0979, 0.25], ["S", "8f", 0, 0.3621, 0.0721]], "relaxed_in": "r²SCAN+rVV10", "starting_structure": "a calculated one from the Open Quantum Materials Database"}, "ground_state": {"method": "r²SCAN+rVV10", "program": "dft", "energy_above_hull_meV_per_atom": 67, "magnetic_order": "none"}, "notes_on_the_results": {"notes": ["Two bands meet at the valence top."]}, "run_times": {"this_property": ["r²SCAN+rVV10 single point with band energies, 6 runs (12 atoms, 40 k-points): from 10 s (bands at 42 k-points) to 20 s (bands at 320 k-points) on 16 vCPUs (AMD EPYC), summing to 94 s.", "BoltzTraP2, band interpolation and Boltzmann transport (12 atoms, 6 bands, 476 irreducible k-points): 13 s on 4 vCPUs (AMD EPYC).", "Together these used 26 vCPU-minutes."]}}